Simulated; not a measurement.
{"formula": "Ca4Sb3", "space_group": "Pbam", "property": "relaxed structure and formation energy", "method": {"name": "r²SCAN+rVV10", "program": "dft"}, "notes": ["A learned potential took the relaxation's first steps, and DFT finished it. No distortion of lower symmetry was looked for, except any that an order of spins or orbitals brings, so the crystal may be unstable against one.", "The values with spin–orbit coupling rest on a further run, with no atom moved. All the others leave it out.", "The hull is built from a list of measured and predicted phases of these elements, in the same method. Most of those were relaxed by a learned potential and then loosely by DFT, which in a few left the potential's cell as it was.", "A label such as Ca1 counts that element's sites, in the structure's order.", "The formation energy is relative to fcc Ca and rhombohedral Sb."], "caution": "Some of these results are doubtful; see the notes after them.", "structure": {"cell": {"a": 12.188, "b": 12.602, "c": 11.091}, "sites": [["Ca", "4e", 0, 0, 0.1895], ["Ca", "4g", 0.1006, 0.2925, 0], ["Ca", "4g", 0.2245, 0.5772, 0], ["Ca", "4h", 0.1306, 0.1483, 0.5], ["Ca", "8i", 0.0875, 0.7367, 0.2656], ["Ca", "8i", 0.1813, 0.4381, 0.3253], ["Sb", "4f", 0, 0.5, 0.1304], ["Sb", "4g", 0.1374, 0.8548, 0], ["Sb", "4h", 0.0396, 0.6082, 0.5], ["Sb", "4h", 0.1308, 0.8879, 0.5], ["Sb", "8i", 0.1677, 0.1762, 0.2332]], "relaxed_in": "r²SCAN+rVV10", "before_relaxation": {"source": "a guess, made by putting other elements into another crystal's structure, and relaxing or resizing it with learned potentials", "space_group": "Pbam", "cell": {"a": 12.245, "b": 12.74, "c": 11.122}, "sites": [["Ca", "4e", 0, 0, 0.1886], ["Ca", "4g", 0.1024, 0.294, 0], ["Ca", "4g", 0.2261, 0.5763, 0], ["Ca", "4h", 0.1296, 0.1435, 0.5], ["Ca", "8i", 0.0886, 0.7361, 0.2646], ["Ca", "8i", 0.179, 0.435, 0.3258], ["Sb", "4f", 0, 0.5, 0.1309], ["Sb", "4g", 0.1362, 0.8548, 0], ["Sb", "4h", 0.0406, 0.6071, 0.5], ["Sb", "4h", 0.132, 0.8867, 0.5], ["Sb", "8i", 0.1663, 0.1771, 0.2331]]}}, "values": {"formation_energy_eV_per_atom": -1.21, "energy_above_hull_meV_per_atom": 0, "cohesive_energy_eV_per_atom": 3.67, "band_gap_eV": 0.37, "gap_is_direct": false, "least_direct_gap_eV": 0.43, "density_g_per_cm3": 4.1, "volume_Å3_per_atom": 30.42, "magnetic_order": "none", "formation_energy_with_spin_orbit_eV_per_atom": -1.21, "band_gap_with_spin_orbit_eV": 0.33, "least_direct_gap_with_spin_orbit_eV": 0.41, "dimensions_of_bonding": 3, "is_polar": false, "nearest_neighbours_Å": {"Sb–Sb": 2.89, "Ca–Sb": 3.01}, "neighbours": {"Ca1": "4 Sb (2 at 3.06 and 2 at 3.25 Å) and 2 Ca at 3.59 Å", "Ca2": "6 Sb at 3.08 to 3.44 Å and 3 Ca (1 at 3.45 and 2 at 3.75 Å)", "Ca3": "6 Sb at 3.16 to 3.66 Å and 8 Ca (1 at 3.45 and 7 at 3.89 to 4.08 Å)", "Ca4": "5 Sb (4 at 3.01 to 3.28 and 1 at 3.70 Å) [1 more Sb at 4.05 Å]", "Ca5": "6 Sb at 3.10 to 3.50 Å and 7 Ca at 3.59 to 4.00 Å", "Ca6": "6 Sb at 3.07 to 3.67 Å and 9 Ca at 3.85 to 4.24 Å [1 more Sb at 4.36 Å]", "Sb1": "1 Sb at 2.89 Å and 8 Ca at 3.19 to 3.50 Å", "Sb2": "8 Ca at 3.25 to 3.66 Å [2 more Ca at 4.36 Å]", "Sb3": "1 Sb at 2.89 Å and 7 Ca (2 at 3.12, 4 at 3.37 and 1 at 3.70 Å) [1 more Sb at 3.70 Å]", "Sb4": "6 Ca at 3.07 to 3.28 Å", "Sb5": "8 Ca at 3.01 to 3.67 Å"}, "lowest_mixture_of_other_formulas": [{"formula": "Ca5Sb4", "space_group": "Cmce", "share_of_atoms": 0.571, "formation_energy_eV_per_atom": -1.19, "structure_is_by_analogy": true}, {"formula": "Ca16Sb11", "space_group": "P-42_1m", "share_of_atoms": 0.429, "formation_energy_eV_per_atom": -1.224, "structure_is_from": "Alexandria"}], "energy_above_that_mixture_meV_per_atom": -5}, "notes_on_the_results": {"notes": ["With a gap as narrow as this crystal's, r²SCAN+rVV10 can put the wrong valley lowest, as it does in Ge.", "Another structure of this formula, one built by analogy with a form of Yb₄Sb₃, in space group I-43d, lies 26 meV per atom above the crystal.", "The relaxed crystal is itself among the listed phases, one built by analogy with a form of Ca₄As₃.", "No moments survive from a start with parallel spins.", "The band gap is indirect, from Γ to the zone-boundary point k = (0, 0, 0.5). At their nearest, the two edges' k-points lie 0.28 Å⁻¹ apart. The least direct gap lies at the zone-boundary point k = (0, 0.5, 0.5). Here k is in the reciprocal axes of the conventional cell.", "In r²SCAN+rVV10, a gap as narrow as this crystal's is often half the real one, or less."], "on_the_method": {"known_error": "On compounds with a large volume per atom in our tests, it missed measured formation enthalpies by 0.06 eV per atom and volumes by 1.7% on average. Its competing phases and elements may have used any of our builds. Put on one zero, their energies agreed within 0.13 meV per atom in nine of ten, but about one magnetic run in fifty ended in another state."}}, "run_times": {"relaxation_and_ground_state": ["The learned potential PET-MAD, first guess at the structure, which DFT may not use (56 atoms): 15 s on 4 vCPUs (Intel Xeon).", "r²SCAN+rVV10 single point, 3 runs (56 atoms): from 33 s (8 k-points) to 48 s (8 k-points, spin-polarised) on 16 vCPUs (Intel Xeon), summing to 2.1 min.", "r²SCAN+rVV10 relaxation (56 atoms, 3×3×3 k-mesh, 7 steps): 2.0 min on 16 vCPUs (Intel Xeon).", "r²SCAN+rVV10 single point with band energies, 3 runs (56 atoms, 3×3×3 k-mesh): from 57 s (bands at 7 k-points) to 1.7 min (bands at 40 k-points) on 16 vCPUs (Intel Xeon), summing to 4.3 min.", "r²SCAN+rVV10+SOC single point with band energies (56 atoms, 8 k-points, bands at 10 k-points): 3.6 min on 16 vCPUs (Intel Xeon).", "Together these used 3.2 vCPU-hours."]}}